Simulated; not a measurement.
{"formula": "YPd4Al3", "space_group": "R-3m", "property": "relaxed structure and formation energy", "method": {"name": "r²SCAN", "program": "dft", "known_error": "On alloys and other crystals with few anions or none in our tests, it missed measured formation enthalpies by 0.05 eV per atom and volumes by 1.5% on average. Its competing phases and elements may have used any of our builds. Put on one zero, their energies agreed within 0.13 meV per atom in nine of ten, but about one magnetic run in fifty ended in another state."}, "notes": ["A learned potential took the relaxation's first steps, and DFT finished it. No distortion of lower symmetry was looked for, except any that an order of spins or orbitals brings, so the crystal may be unstable against one.", "The hull is built from a list of measured and predicted phases of these elements, in the same method. Most of those were relaxed by a learned potential and then loosely by DFT, which in a few left the potential's cell as it was.", "In our tests the cohesive energies of 22 transition metals missed by 0.4 eV per atom on average, and a compound carries its elements' errors in proportion.", "The states at the Fermi level are averaged over about 0.1 eV.", "A label such as Pd1 counts that element's sites, in the structure's order.", "The formation energy is relative to hcp Y (ferromagnetic in r²SCAN, unlike the real metal; the moments lower that metal by about 40 meV per Y atom), fcc Pd (ferromagnetic in r²SCAN, unlike the real metal; the moments lower that metal by about 10 meV per Pd atom) and fcc Al.", "Our list of phases has no other structure of this formula, so none was compared."], "values": {"formation_energy_eV_per_atom": -0.908, "energy_above_hull_meV_per_atom": 47, "cohesive_energy_eV_per_atom": 4.82, "band_gap_eV": 0.0, "states_at_fermi_level_per_eV_per_atom": 0.32, "unenhanced_sommerfeld_coefficient_mJ_per_K2_per_mol_of_atoms": 0.76, "density_g_per_cm3": 7.41, "volume_Å3_per_atom": 16.67, "magnetic_order": "none", "dimensions_of_bonding": 3, "is_polar": false, "nearest_neighbours_Å": {"Pd–Al": 2.46, "Y–Pd": 3.02}, "neighbours": {"Y": "8 Pd (6 at 3.02 and 2 at 3.37 Å) and 6 Al at 3.39 Å", "Pd1": "7 Al (3 at 2.61, 3 at 2.69 and 1 at 2.71 Å), 6 Pd (3 at 2.96 and 3 at 2.98 Å) and 1 Y at 3.37 Å", "Pd2": "4 Al (1 at 2.46 and 3 at 2.54 Å), 3 Pd at 2.96 Å and 3 Y at 3.02 Å", "Al1": "8 Pd (2 at 2.46 and 6 at 2.61 Å) [cube]", "Al2": "7 Pd (3 at 2.54, 3 at 2.69 and 1 at 2.71 Å), 3 Al at 3.11 Å and 3 Y at 3.39 Å"}, "lowest_mixture_of_other_formulas": [{"formula": "YPd3Al2", "space_group": "P6_3/mmc", "share_of_atoms": 0.75, "formation_energy_eV_per_atom": -0.964, "structure_is_from": "OQMD"}, {"formula": "PdAl", "space_group": "P2_13", "share_of_atoms": 0.25, "formation_energy_eV_per_atom": -0.926, "structure_is_from": "the Materials Project"}], "energy_above_that_mixture_meV_per_atom": 47}, "structure": {"cell": {"a": 4.285, "c": 25.168}, "sites": [["Y", "3a", 0, 0, 0], ["Pd", "6c", 0, 0, 0.1338], ["Pd", "6c", 0, 0, 0.4024], ["Al", "3b", 0, 0, 0.5], ["Al", "6c", 0, 0, 0.2413]], "relaxed_in": "r²SCAN", "before_relaxation": {"source": "a calculated one from the Alexandria database", "space_group": "R-3m", "cell": {"a": 4.315, "c": 25.32}, "sites": [["Y", "3a", 0, 0, 0], ["Pd", "6c", 0, 0, 0.1337], ["Pd", "6c", 0, 0, 0.4016], ["Al", "3b", 0, 0, 0.5], ["Al", "6c", 0, 0, 0.2417]]}}, "notes_on_the_results": {"notes": ["No lower state came from starting with parallel spins."]}, "run_times": {"relaxation_and_ground_state": ["The learned potential PET-MAD, first guess at the structure, which DFT may not use (8 atoms): 13 s on 4 vCPUs (AMD EPYC).", "r²SCAN single point, 5 runs (8 atoms): from 8 s (81 k-points, spin-polarised) to 17 s (722 k-points) on 4 vCPUs, summing to 60 s.", "r²SCAN relaxation (8 atoms, 338 k-points, 6 steps): 8 s on 16 vCPUs (AMD EPYC).", "r²SCAN single point with band energies (8 atoms, 392 k-points, bands at 180 k-points): 6 s on 16 vCPUs (AMD EPYC).", "Together these used 8.6 vCPU-minutes."]}}